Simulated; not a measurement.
{"formula": "La2Te4SO14", "space_group": "P-1", "property": "band gap under pressure", "method": {"name": "r²SCAN, from cells of slightly less and more volume with the shape and atoms relaxed, at 0 K", "program": "dft", "known_error": "In our tests of r²SCAN on nine mostly stiff crystals without moments, the gap's dE/d ln V was on average 1.0 eV from the measured one and its dE/dP 7 meV per GPa, though a soft crystal's error per GPa can be many times that."}, "notes": ["The slopes leave out spin–orbit coupling, which can change them.", "The remaining notes are on the crystal's structure and ground state.", "The gap in r²SCAN is typically 20 to 30% too narrow, by our tests."], "caution": "Some of these results are doubtful; see the notes after them.", "structure": {"cell": {"a": 7.059, "b": 9.604, "c": 10.232, "alpha": 89.78, "beta": 72.3, "gamma": 86.13}, "sites": [["La", "2i", 0.1376, 0.205, 0.4166], ["La", "2i", 0.2804, 0.9616, 0.7168], ["Te", "2i", 0.1324, 0.2468, 0.0397], ["Te", "2i", 0.2465, 0.8869, 0.2171], ["Te", "2i", 0.4273, 0.6443, 0.8706], ["Te", "2i", 0.4481, 0.6944, 0.4503], ["S", "2i", 0.0286, 0.4554, 0.7271], ["O", "2i", 0.0079, 0.9147, 0.3625], ["O", "2i", 0.0811, 0.6408, 0.1698], ["O", "2i", 0.0806, 0.1219, 0.1872], ["O", "2i", 0.0828, 0.3949, 0.5861], ["O", "2i", 0.1017, 0.4139, 0.2686], ["O", "2i", 0.2005, 0.1139, 0.9017], ["O", "2i", 0.2138, 0.7844, 0.5624], ["O", "2i", 0.2156, 0.7806, 0.9088], ["O", "2i", 0.2143, 0.4891, 0.7552], ["O", "2i", 0.3804, 0.726, 0.2835], ["O", "2i", 0.378, 0.0117, 0.2928], ["O", "2i", 0.3973, 0.1553, 0.5499], ["O", "2i", 0.4211, 0.2467, 0.0445], ["O", "2i", 0.4705, 0.2961, 0.3097]], "relaxed_in": "r²SCAN", "starting_structure": "a guess, made by putting other elements into another crystal's structure, and relaxing or resizing it with learned potentials"}, "values": {"gap_slope_with_pressure_meV_per_GPa": 19.2, "gap_slope_with_log_volume_eV": -0.76, "least_direct_gap_slope_with_log_volume_eV": null, "hydrostatic_bulk_modulus_GPa": 39.8}, "ground_state": {"method": "r²SCAN", "program": "dft", "energy_above_hull_meV_per_atom": 0, "band_gap_eV": 3.89, "band_gap_with_spin_orbit_eV": 3.83, "magnetic_order": "none"}, "notes_on_the_results": {"notes": ["With 2% less and more volume (steps of 0.02 in ln V), and the shape and atoms relaxed, the pressure changes by +0.87 and −0.72 GPa, which is a bulk modulus of 39.8 GPa. Each 1% of volume changes a by 0.19%, b by 0.33% and c by 0.36%, and the angles too.", "The r²SCAN gap changes by +13 meV when squeezed and by −18 meV when stretched, so dE/d ln V is −0.76 eV and dE/dP is 19.2 meV per GPa.", "The least direct gap changes by +28 meV when squeezed and by −39 meV when stretched. Those make no single slope. The squeezed side alone gives a dE/d ln V of −1.41 eV and the stretched side −1.93, and neither counts as a result.", "A slope of under 1 eV in the volume is within the method's error, so even its sign is unsure."]}, "run_times": {"this_property": ["r²SCAN relaxation in a fixed cell, 11 runs (42 atoms, 60 k-points): from 76 s (6 steps) to 4.1 min (9 steps) on 16 vCPUs, summing to 27 min.", "r²SCAN single point with band energies, 3 runs (42 atoms, 18 k-points): from 26 s (bands at 37 k-points) to 46 s (bands at 65 k-points) on 16 vCPUs (Intel Xeon), summing to 1.8 min.", "Together these used 7.6 vCPU-hours."]}}